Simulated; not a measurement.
{"formula": "La3GaSb", "space_group": "P2_1/m", "property": "orbital make-up of the electronic states", "method": {"name": "r²SCAN+rVV10, with Löwdin's projections of the states", "program": "our DFT code", "known_error": "In our tests on 61 crystals, our DFT code and VASP agreed within 0.05 eV on a centre and 1 point on a share nine times in ten, but another choice of orbitals often changes a share by 10 to 60% of itself, and typically moves a centre by 0.1 eV, or by 0.3 for an early metal's d and 0.7 for a metal's p."}, "notes": ["Our DFT code projects the states on free atoms' orbitals, made orthogonal by Löwdin's method, and our own script averages over energy, so counts and shares are approximate.", "A shell's centre is the mean energy of the middle 80% of its filled states, over all its element's atoms, and its marks are the means around their 10% and 90% points. Its count includes its share of the bonds, so a formally empty shell has one too.", "Energies are from the Fermi level, and states are counted down to −12 eV, or −17 for La 5d, Ga 4s, Ga 4p, Sb 5s and Sb 5p. A shell may have gaps between its marks, so its centre is a mean and needn't be a level. Weight in a distant band can pull a mark far out, and the centre too.", "Densities of states are of both spins, and are converged to about 5%, except beside narrow peaks and in dips. Those at the Fermi level are averaged over about 0.1 eV, so beside a steep edge they take in its tail.", "The rest of the states lies in shells that aren't named, such as most elements' outer s, or in no orbital, as between the atoms. Most metals' empty p shells aren't projected on, so their neighbours' counts and shares take in part of that weight.", "The d shell of La is wide enough to take in part of the neighbours' states, so its weight in the filled states and at the Fermi level can be too high.", "The f shell of La is empty in the free atom, so its count is mixed in from other states, and its weight in the filled states and at the Fermi level depends much on the projection.", "These states are calculated without spin–orbit coupling, which would split Sb 5p.", "The remaining notes are on the crystal's structure and ground state.", "r²SCAN+rVV10 can give a metal moments that are too large, or that the real one lacks, and can choose the wrong order."], "values": {"filled_shells": {"La 5d": {"electrons_per_atom": 2.1, "centre_eV": -1.45, "lower_mark_eV": null, "upper_mark_eV": -0.3}, "La 4f": {"electrons_per_atom": 0.1, "centre_eV": -1.2, "lower_mark_eV": -3.6, "upper_mark_eV": -0.2}, "Ga 4s": {"electrons_per_atom": 1.1, "centre_eV": -5.8, "lower_mark_eV": -7.4, "upper_mark_eV": -3.4}, "Ga 4p": {"electrons_per_atom": 2.2, "centre_eV": -1.43, "lower_mark_eV": null, "upper_mark_eV": -0.4}, "Sb 5s": {"electrons_per_atom": 1.5, "centre_eV": -9.17, "lower_mark_eV": -9.4, "upper_mark_eV": -8.8}, "Sb 5p": {"electrons_per_atom": 3.6, "centre_eV": -2.49, "lower_mark_eV": -3.2, "upper_mark_eV": -1.3}}, "states_at_the_fermi_level_per_eV_per_atom": 0.45, "mean_states_per_eV_per_atom_in_ranges_from_the_fermi_level": {"−1.5 to 0 eV": 0.87, "−0.3 to 0 eV": 0.74, "0 to 0.3 eV": 0.52, "0 to 1.5 eV": 0.99}, "shares_at_the_fermi_level_percent": {"La 5d": 76, "Ga 4p": 7, "La 4f": 7, "Sb 5p": 3, "the rest": 8}, "states_at_the_fermi_level_per_eV_per_atom_of_its_element": {"La 5d": 0.57, "La 4f": 0.05, "Ga 4s": 0.006, "Ga 4p": 0.15, "Sb 5s": 0.004, "Sb 5p": 0.056}}, "structure": {"cell": {"a": 8.528, "b": 4.297, "c": 8.992, "beta": 104.55}, "sites": [["La", "2e", 0.1044, 0.25, 0.239], ["La", "2e", 0.297, 0.25, 0.9414], ["La", "2e", 0.6656, 0.25, 0.4138], ["Ga", "2e", 0.0542, 0.25, 0.5868], ["Sb", "2e", 0.6033, 0.25, 0.7716]], "relaxed_in": "r²SCAN+rVV10", "starting_structure": "a calculated one from the Alexandria database"}, "ground_state": {"method": "r²SCAN+rVV10", "program": "our DFT code", "energy_above_hull_meV_per_atom": 25, "magnetic_order": "ferromagnetic"}, "notes_on_the_results": {"notes": ["Part of La 5d lies far down, among the s bands, which pull its lower mark down to −5.1 eV, so that isn't given as a value.", "Part of Ga 4p lies far down, among the s bands, which pull its lower mark down to −4.9 eV, so that isn't given as a value.", "Within 1.5 eV of the Fermi level the density of states, per eV and atom and averaged over about 0.1 eV, is highest (1.80) at the upper end of that range. Within 1.5 eV of the Fermi level it is lowest (0.45) at +0.05 eV."]}, "run_times": {"this_property": ["Our DFT code, r²SCAN+rVV10 single point with density of states (10 atoms, 160 k-points, 960-point k-mesh for the density of states, spin-polarised): 2.0 min on 16 vCPUs (AMD EPYC)."]}}